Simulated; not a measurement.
{"formula": "BaMgS2", "space_group": "Pnma", "property": "band gap under pressure", "method": {"name": "r²SCAN+rVV10, from cells of slightly less and more volume with the shape and atoms relaxed, at 0 K", "program": "dft", "known_error": "In our tests of r²SCAN on nine mostly stiff crystals without moments, the gap's dE/d ln V was on average 1.0 eV from the measured one and its dE/dP 7 meV per GPa, though a soft crystal's error per GPa can be many times that."}, "notes": ["The remaining notes are on the crystal's structure and ground state.", "The gap in r²SCAN+rVV10 is typically 20 to 30% too narrow, by our tests."], "caution": "Some of these results are doubtful; see the notes after them.", "values": {"gap_slope_with_pressure_meV_per_GPa": null, "gap_slope_with_log_volume_eV": null, "least_direct_gap_slope_with_log_volume_eV": null, "hydrostatic_bulk_modulus_GPa": 46.2}, "structure": {"cell": {"a": 7.192, "b": 4.126, "c": 14.019}, "sites": [["Ba", "4c", 0.1885, 0.25, 0.1308], ["Mg", "4c", 0.2917, 0.25, 0.8666], ["S", "4c", 0.0515, 0.25, 0.7421], ["S", "4c", 0.2543, 0.25, 0.4584]], "relaxed_in": "r²SCAN+rVV10", "starting_structure": "a calculated one from the Open Quantum Materials Database"}, "ground_state": {"method": "r²SCAN+rVV10", "program": "dft", "energy_above_hull_meV_per_atom": 19, "band_gap_eV": 2.73, "magnetic_order": "none"}, "notes_on_the_results": {"notes": ["With 2% less and more volume (steps of 0.02 in ln V), and the shape and atoms relaxed, the pressure changes by +0.94 and −0.90 GPa, which is a bulk modulus of 46.2 GPa. Each 1% of volume changes a by 0.45%, b by 0.23% and c by 0.32%.", "The r²SCAN+rVV10 gap changes by −63 meV when squeezed and by +50 meV when stretched. Those make no single slope. The squeezed side alone gives a dE/d ln V of 3.15 eV and the stretched side 2.50, and neither counts as a result.", "The least direct gap changes by −63 meV when squeezed and by +50 meV when stretched. Those make no single slope. The squeezed side alone gives a dE/d ln V of 3.15 eV and the stretched side 2.50, and neither counts as a result."]}, "run_times": {"this_property": ["r²SCAN+rVV10 relaxation in a fixed cell, 6 runs (16 atoms, 96 k-points): from 10 s (1 step) to 19 s (4 steps) on 16 vCPUs (AMD EPYC), summing to 97 s.", "r²SCAN+rVV10 single point with band energies, 3 runs (16 atoms, 24 k-points): from 8 s (bands at 34 k-points) to 9 s (bands at 39 k-points) on 16 vCPUs (AMD EPYC), summing to 25 s.", "Together these used 33 vCPU-minutes."]}}